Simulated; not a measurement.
{"formula": "K2Cu(C2O4)2·4H2O", "space_group": "P2_1/c", "property": "effective masses", "method": {"name": "r²SCAN+rVV10 without spin–orbit coupling or phonons, as the bare bands' conductivity masses, averaged over each edge's carriers at 300 K", "program": "The DFT code and BoltzTraP2 26.3.1"}, "notes": ["A carrier's mass is the harmonic mean over directions.", "The distance to the next band is the least at one k-point, among the states within 0.1 eV of the edge.", "A density-of-states mass is that of one band with both spins which would hold as many carriers.", "The moments are held in their order, which a real crystal may have lost at 300 K. Another order, even of nearly the same energy, can halve or double a heavy mass.", "Values are capped at 50 mₑ. A heavier mass is only rough, and the interpolation's noise can make it far too light.", "The remaining notes are on the crystal's structure and ground state.", "r²SCAN binds monovalent Cu in oxides too weakly against divalent Cu and the metal, by about 0.1 eV for each Cu atom in our test against measurement. So it makes Cu₂O unstable against CuO and Cu, though the real one is stable.", "Without a U, the gap in r²SCAN+rVV10 of a compound with moments on an open d shell can be several times too narrow.", "r²SCAN+rVV10 can choose the wrong magnetic order, or give one to a crystal that really has none."], "caution": "Some of these results are doubtful; see the notes after them.", "values": {"electron_mass_mₑ": "over 50", "electron_masses_by_direction_mₑ": {"at 5° from c": "over 50", "along b": "over 50", "at 5° from the normal to the bc plane": "over 50"}, "electron_mass_within_layers_mₑ": "over 50", "electron_density_of_states_mass_mₑ": 22, "effective_density_of_conduction_states_at_300_K_per_cm3": 2.6e+21, "conduction_bottom_at": "Γ", "distance_to_the_next_conduction_band_of_its_spin_eV": 0.0, "distance_to_the_conduction_bottom_of_the_other_spin_eV": 1.1, "hole_mass_mₑ": "over 50", "hole_masses_by_direction_mₑ": {"at 4° from c": 42, "along b": "over 50", "at 4° from the normal to the bc plane": "over 50"}, "hole_mass_within_layers_mₑ": "over 50", "hole_density_of_states_mass_mₑ": 18, "effective_density_of_valence_states_at_300_K_per_cm3": 1.9e+21, "valence_top_at": "Γ", "distance_to_the_next_valence_band_of_its_spin_eV": 0.0, "distance_to_the_valence_top_of_the_other_spin_eV": 0.52}, "structure": {"cell": {"a": 3.62, "b": 14.582, "c": 11.067, "beta": 105.61}, "sites": [["K", "4e", 0.2548, 0.1361, 0.5114], ["Cu", "2a", 0, 0, 0], ["H", "4e", 0.1768, 0.7125, 0.3379], ["H", "4e", 0.3562, 0.6814, 0.4723], ["H", "4e", 0.4697, 0.1289, 0.2588], ["H", "4e", 0.4733, 0.7321, 0.2007], ["C", "4e", 0.0558, 0.523, 0.7474], ["C", "4e", 0.2208, 0.0977, 0.8243], ["O", "4e", 0.139, 0.5196, 0.8625], ["O", "4e", 0.1798, 0.0319, 0.1761], ["O", "4e", 0.1913, 0.7289, 0.4242], ["O", "4e", 0.2978, 0.0926, 0.9444], ["O", "4e", 0.3562, 0.1547, 0.7663], ["O", "4e", 0.3477, 0.6722, 0.1902]], "relaxed_in": "r²SCAN+rVV10", "starting_structure": "a calculated one from the Materials Project"}, "ground_state": {"method": "r²SCAN+rVV10", "program": "dft", "energy_above_hull_meV_per_atom": 51, "magnetic_order": "ferromagnetic", "kind_of_order_is_decided_in_this_method": false}, "notes_on_the_results": {"notes": ["Electrons, whose edge lies at Γ: 300 mₑ at 5° from c, 700 along b and 3200 at 5° from the normal to the bc plane, with a harmonic mean of 590. Within the layers the mass runs from 300 mₑ at 5° from c to 3200 at 5° from the normal to the bc plane, with a harmonic mean of 540. Their density-of-states mass, that of one band with both spins which would hold as many carriers as all their valleys do, is 21.9 mₑ. At the edge's own wavevector, the next band of its spin lies 0.01 eV higher. Among the states within 0.1 eV of the edge, that vertical distance falls to zero. The other spin's edge lies about 1.10 eV higher.", "Holes, whose edge lies at Γ: 42.0 mₑ at 4° from c, 110 along b and 570 at 4° from the normal to the bc plane, with a harmonic mean of 87. Within the layers the mass runs from 42.0 mₑ at 4° from c to 570 at 4° from the normal to the bc plane, with a harmonic mean of 78, or 45.7 with the heavier counted as 50. Their density-of-states mass, that of one band with both spins which would hold as many carriers as all their valleys do, is 17.7 mₑ. At the edge's own wavevector, the next band of its spin lies 0.04 eV lower. Among the states within 0.1 eV of the edge, that vertical distance falls to zero. The other spin's edge lies about 0.52 eV lower.", "The gap of these bands, 1.90 eV, is well under HSE06's, 4.25, but HSE06 can overstate the gaps of such compounds, so either may be the nearer.", "The remaining notes are on the crystal's structure and ground state.", "The magnetic order is undecided, since the lowest states are too close to rank with confidence."], "on_the_method": {"known_error": "We have no test on magnets or on bands as narrow as its electrons' and holes', whose masses depend strongly on the functional, and whose real carriers often hop as small polarons."}}, "run_times": {"this_property": ["r²SCAN+rVV10 single point with band energies, 5 runs (54 atoms, 72 k-points, spin-polarised): from 36 s (bands at 2 k-points) to 3.5 min (bands at 320 k-points) on 16 vCPUs (AMD EPYC), summing to 8.3 min.", "BoltzTraP2, band interpolation and Boltzmann transport (54 atoms, 4 bands, 38 irreducible k-points): 3 s on 4 vCPUs (AMD EPYC).", "Together these used 2.2 vCPU-hours."]}}